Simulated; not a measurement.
{"formula": "CaCo3O(PO4)3", "space_group": "P2_1/m", "property": "band gap", "method": {"name": "HSE06, without phonons or spin–orbit coupling", "program": "dft", "known_error": "In our tests on 44 magnetic insulators of 3d metals, HSE06 missed the measured gap, mostly an edge of absorption, by 0.7 eV on average, and was usually too wide."}, "notes": ["Whether the gap is direct is judged in the zone of the magnetic cell, which is twice as large as the crystal's primitive cell and folds its bands.", "The remaining notes are on the crystal's structure and ground state.", "r²SCAN+U can choose the wrong magnetic order, or give one to a crystal that really has none."], "structure": {"cell": {"a": 7.393, "b": 6.323, "c": 10.139, "beta": 100.32}, "sites": [["Ca", "2e", 0.3353, 0.25, 0.8028], ["Co", "2a", 0, 0, 0], ["Co", "2e", 0.3479, 0.25, 0.2039], ["Co", "2e", 0.7944, 0.25, 0.4345], ["P", "2e", 0.2204, 0.25, 0.4877], ["P", "2e", 0.6815, 0.25, 0.1119], ["P", "2e", 0.7398, 0.25, 0.7595], ["O", "2e", 0.0263, 0.25, 0.3976], ["O", "2e", 0.125, 0.25, 0.0953], ["O", "2e", 0.3614, 0.25, 0.3964], ["O", "2e", 0.4883, 0.25, 0.0291], ["O", "2e", 0.6383, 0.25, 0.2559], ["O", "2e", 0.7937, 0.25, 0.6221], ["O", "2e", 0.9221, 0.25, 0.8661], ["O", "4f", 0.2072, 0.5497, 0.9055], ["O", "4f", 0.2433, 0.06, 0.5841], ["O", "4f", 0.3786, 0.5614, 0.2141]], "relaxed_in": "r²SCAN+U (U = 2.3 eV on Co)", "starting_structure": "a calculated one from the Materials Project"}, "values": {"band_gap_eV": 2.32, "gap_type": "direct", "least_direct_gap_eV": 2.32, "sizes_of_the_largest_moments_within_atomic_spheres_μB": {"Co": 3.12, "O": 0.19}}, "ground_state": {"method": "r²SCAN+U", "program": "dft", "energy_above_hull_meV_per_atom": 36, "band_gap_eV": 1.09, "magnetic_order": "antiferromagnetic", "kind_of_order_is_decided_in_this_method": false}, "run_times": {"this_property": ["HSE06 single point with band energies (80 atoms, 4 k-points, bands at 8 k-points, spin-polarised): 2.7 min on 32 vCPUs (AMD EPYC)."]}}